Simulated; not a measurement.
{"formula": "PbC12N4H10Br2", "space_group": "P-1", "property": "effective masses", "method": {"name": "r²SCAN+rVV10 without spin–orbit coupling or phonons, as the bare bands' conductivity masses, averaged over each edge's carriers at 300 K", "program": "The DFT code and BoltzTraP2 26.3.1", "known_error": "We have no test on bands as narrow as its holes', whose masses depend strongly on the functional, and whose real carriers often hop as small polarons, while in our tests the electrons' masses of 12 semiconductors were 8% off HSE06's."}, "notes": ["A carrier's mass is the harmonic mean over directions.", "The distance to the next band is the least at one k-point, among the states within 0.1 eV of the edge.", "Spin–orbit coupling on its heavy atoms can change the masses markedly.", "Coordinates of k are in the reciprocal axes of the conventional cell."], "caution": "The crystal's structure or ground state is in some doubt; see the notes after the results.", "values": {"electron_mass_mₑ": 2.9, "electron_masses_by_direction_mₑ": {"at 15° from [101]": 1.4, "at 13° from [1−1−1]": 3.9, "at 28° from [110]": 14}, "electron_mass_within_layers_mₑ": 2.6, "electron_density_of_states_mass_mₑ": 3.6, "effective_density_of_conduction_states_at_300_K_per_cm3": 1.7e+20, "conduction_bottom_at": "zone-boundary point k = (0, 0.5, −0.5)", "distance_to_the_next_conduction_band_eV": 1.02, "hole_mass_mₑ": 3.0, "hole_masses_by_direction_mₑ": {"at 15° from the normal to the bc plane": 1.6, "at 18° from [1−1−1]": 3.6, "at 12° from [01−1]": 11}, "hole_mass_within_layers_mₑ": 2.9, "hole_density_of_states_mass_mₑ": 5.6, "effective_density_of_valence_states_at_300_K_per_cm3": 3.4e+20, "valence_top_at": "near k = (0.13, 0.31, −0.39)", "distance_to_the_next_valence_band_eV": 0.39}, "structure": {"cell": {"a": 4.106, "b": 9.303, "c": 10.614, "alpha": 108.6, "beta": 94.8, "gamma": 91.84}, "sites": [["Pb", "1a", 0, 0, 0], ["C", "2i", 0.0389, 0.4074, 0.8062], ["C", "2i", 0.0929, 0.3061, 0.876], ["C", "2i", 0.1729, 0.6383, 0.3114], ["C", "2i", 0.2418, 0.5304, 0.3823], ["C", "2i", 0.2452, 0.8805, 0.2795], ["C", "2i", 0.3155, 0.7867, 0.3551], ["N", "2i", 0.0463, 0.8351, 0.1653], ["N", "2i", 0.4851, 0.5581, 0.4728], ["H", "2i", 0.088, 0.425, 0.3542], ["H", "2i", 0.1579, 0.5209, 0.8421], ["H", "2i", 0.2541, 0.3376, 0.9684], ["H", "2i", 0.3534, 0.9959, 0.3086], ["H", "2i", 0.4804, 0.8258, 0.446], ["Br", "2i", 0.4489, 0.7902, 0.8299]], "relaxed_in": "r²SCAN+rVV10", "starting_structure": "a measured one from the Crystallography Open Database"}, "ground_state": {"method": "r²SCAN+rVV10", "program": "dft", "energy_above_hull_meV_per_atom": 253, "magnetic_order": "none"}, "notes_on_the_results": {"notes": ["The remaining notes are on the crystal's structure and ground state.", "Spin–orbit coupling narrows the gap in r²SCAN+rVV10 little, if at all. In our tests on such compounds of Pb, Bi or Po, that gap was typically 20 to 30% narrower than HSE06's, which may itself be too wide."]}, "run_times": {"this_property": ["r²SCAN+rVV10 single point with band energies, 6 runs (29 atoms, 30 k-points): from 6 s (bands at 1 k-point) to 35 s (bands at 301 k-points) on 16 vCPUs (AMD EPYC), summing to 2.6 min.", "BoltzTraP2, band interpolation and Boltzmann transport (29 atoms, 3 bands, 604 irreducible k-points): 6 s on 4 vCPUs (AMD EPYC).", "Together these used 41 vCPU-minutes."]}}